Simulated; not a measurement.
{"formula": "Na5Sn2", "space_group": "R-3m", "property": "Mössbauer parameters", "of": {"nucleus": "119Sn"}, "method": {"name": "r²SCAN", "program": "dft", "known_error": "In our tests its isomer shifts missed 27 measured ones by 0.12 mm/s on average, and its splittings were typically a quarter off, and too large for tin(II)."}, "notes": ["The parameters are for atoms at rest. Velocities are for the γ ray of 23.87 keV. The splitting has the sign of eQVzz, for the excited level's tabulated quadrupole moment Q of −132 mb (Stone, IAEA, INDC(NDS)-0833, 2021).", "The isomer shift is against CaSnO₃ or SnO₂, from the density at the nucleus by a straight line that is fitted to the measured shifts of 27 sites. How well it ranks similar crystals hasn't been tested.", "Spin–orbit coupling is left out, which can move the gradients at and beside Sn. In our tests it moved some heavy elements' by next to nothing, and Bi's in Bi₂Se₃ by over half."], "values": {"sites": {"Sn": {"isomer_shift_mm_per_s": 2.11, "quadrupole_splitting_mm_per_s": -0.7, "Vzz_1e21_V_per_m2": 8.46, "asymmetry": 0, "Vzz_axis": "along c (along its bonds to Na and Sn)"}}}, "structure": {"cell": {"a": 5.412, "c": 22.233}, "sites": [["Na", "3a", 0, 0, 0], ["Na", "6c", 0, 0, 0.1452], ["Na", "6c", 0, 0, 0.2874], ["Sn", "6c", 0, 0, 0.433]], "relaxed_in": "r²SCAN", "starting_structure": "a calculated one from the Materials Project"}, "ground_state": {"method": "r²SCAN", "program": "dft", "energy_above_hull_meV_per_atom": 0, "magnetic_order": "none"}, "notes_on_the_results": {"notes": ["By Löwdin's projections, Sn's valence shell holds 1.64 s and 3.60 p electrons, of which the p orbital along the axis of Vzz holds 0.99 electrons, and the two across it 1.30 each on average. These counts move charge from anions to cations, so they compare only between sites with like neighbours, and to about 0.03 electron. In our tests such counts followed large changes of a gradient, but not always those of about 10%. In a few test crystals an s electron was worth about +3.6 mm/s of shift, and a p electron −0.4."]}, "run_times": {"this_property": ["r²SCAN single point with electric field gradients, 2 runs (7 atoms): 8 s (1,323 k-points) and 10 s (2,560 k-points) on 16 vCPUs (AMD EPYC).", "r²SCAN single point (7 atoms, 500 k-points): 28 s on 4 vCPUs (Intel Xeon).", "Together these used 6.7 vCPU-minutes."]}}